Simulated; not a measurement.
{"formula": "C4H6CdClN2O4P", "space_group": "P-1", "property": "refractive index and optical absorption", "method": {"name": "r²SCAN+rVV10 by independent particles, moved to HSE06's gap, without excitons, local fields, phonons or spin–orbit coupling", "program": "dft", "known_error": "In our tests on 54 crystals with direct gaps over 1.2 eV, it missed the refractive index measured below the gap by 3% on average, while Abbe numbers were about a quarter too high, and absorption near the edge was often only half the measured."}, "notes": ["Local fields would lower the index and the absorption most for light polarised perpendicular to its layers. In our tests on four layered semiconductors, that index less the one within the layers was 0.2 to 0.6 too high, so a large birefringence may be half the real one, and a small one many times too small or of the wrong sign.", "The remaining notes are on the crystal's structure and ground state.", "The gap in r²SCAN+rVV10 is typically 20 to 30% too narrow, by our tests."], "values": {"refractive_index_at_long_wavelengths": 1.76, "electronic_permittivity": 3.09, "refractive_index_at_589_nm": 1.79, "refractive_index_at_589_nm_by_polarisation": {"at 53° from c": 1.65, "at 54° from b": 1.82, "at 37° from c": 1.91}, "birefringence_at_long_wavelengths": 0.233, "birefringence_at_589_nm": 0.262, "abbe_number": 28, "onset_of_direct_absorption_at_1_per_μm_eV": 4.26, "onset_above_band_gap_eV": 0.04, "onset_of_direct_absorption_at_10_per_μm_eV": 4.42, "direct_absorption_at_589_nm_per_μm": 0, "efficiency_of_an_ideal_solar_cell_0.5_μm_thick_by_direct_absorption_percent": 0.0}, "structure": {"cell": {"a": 5.633, "b": 6.894, "c": 11.432, "alpha": 78.14, "beta": 76.51, "gamma": 72.62}, "sites": [["Cd", "2i", 0.0014, 0.4657, 0.1793], ["C", "2i", 0.3172, 0.0641, 0.74], ["C", "2i", 0.3094, 0.9882, 0.1395], ["C", "2i", 0.4823, 0.1131, 0.2611], ["C", "2i", 0.4923, 0.1885, 0.8599], ["P", "2i", 0.4611, 0.3178, 0.3444], ["O", "2i", 0.0825, 0.7863, 0.4516], ["O", "2i", 0.2759, 0.6617, 0.6649], ["O", "2i", 0.2666, 0.5023, 0.2945], ["O", "2i", 0.3668, 0.2422, 0.4807], ["N", "2i", 0.3049, 0.2139, 0.8004], ["N", "2i", 0.2977, 0.1383, 0.1993], ["H", "2i", 0.1675, 0.7499, 0.5218], ["H", "2i", 0.1675, 0.6799, 0.3992], ["H", "2i", 0.1606, 0.0109, 0.0888], ["H", "2i", 0.164, 0.0817, 0.6932], ["H", "2i", 0.1815, 0.2329, 0.5036], ["H", "2i", 0.483, 0.3096, 0.9093], ["Cl", "2i", 0.1919, 0.6619, 0.9723]], "relaxed_in": "r²SCAN+rVV10", "starting_structure": "a measured one from the Crystallography Open Database"}, "ground_state": {"method": "r²SCAN+rVV10", "program": "dft", "energy_above_hull_meV_per_atom": 207, "magnetic_order": "none"}, "notes_on_the_results": {"notes": ["Every transition is moved up by 1.04 eV, which makes the least direct gap 4.26 eV, as in HSE06. The band gap in HSE06 is 4.22 eV, and without phonons nothing is absorbed between the two.", "The transition across r²SCAN+rVV10's least direct gap, at Γ, is weak: its Kane energy 2|p|²/m is 0.20 eV, as a mean over polarisations. The first transition at that point whose mean Kane energy is 1 eV or more lies 2.95 eV higher.", "Some polarisation reaches 1 per μm at 4.26 eV, and at 4.45 eV all of them do, a spread of 0.19 eV. The first polarisation lies at 40° from a and the last at 54° from b, 89° apart.", "Up to 11 eV, the mean ε₂, smoothed, has peaks of 1.5 at 4.9 eV, 1.6 at 6.1 eV, 2.6 at 7.4 eV and 2.2 at 9.9 eV.", "The onsets share the error of HSE06's gap. In our tests on crystals other than halides to which it gave 4 to 6 eV, HSE06 missed 14 measured band gaps by 0.4 eV on average, nearly always too narrow, and 28 edges of absorption by as much, either way."]}, "run_times": {"this_property": ["HSE06 single point with band energies (38 atoms, 18 k-points, bands at 8 k-points): 45 s on 16 vCPUs (AMD EPYC).", "r²SCAN+rVV10 single point with independent-particle optics, 2 runs (38 atoms, 40 k-points): 27 s (1 k-point for the optics, 55 empty bands) and 7.9 min (96 empty bands) on 16 vCPUs (AMD EPYC).", "Together these used 2.4 vCPU-hours."]}}